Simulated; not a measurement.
{"formula": "Cu5FeO8", "space_group": "F-43m", "property": "magnetic ground state among collinear orders", "method": {"name": "r²SCAN+U (U = 3 eV on Cu and 2.5 eV on Fe)", "program": "dft", "known_error": "On oxides and halides with a U in our tests, it told rightly whether a magnet has a net moment or is an antiferromagnet in 158 of 184, missed measured ordered moments by 0.3 μB on average, and gave an order to 10 of 11 that really have none. Its competing phases and elements may have used any of our builds. Put on one zero, their energies agreed within 0.13 meV per atom in nine of ten, but about one magnetic run in fifty ended in another state."}, "notes": ["The moments are spins alone, and a site's is that within a sphere whose radius is about 0.4 of its atom's shortest bond.", "A label such as Cu1 counts that element's sites, in the structure's order.", "In our tests on ten oxides and oxychlorides of divalent Cu, the gap in r²SCAN with a U missed measured ones by 0.4 eV on average, and was from 1.0 too narrow to 0.4 too wide.", "Where Cu is beyond divalent, the gap and the moments can be false: r²SCAN with a U gave both to LaCuO₃, whose films are paramagnetic metals (Wang et al., arXiv:2504.07369, 2025)."], "caution": "Some of these results are doubtful; see the notes after them.", "structure": {"cell": {"a": 8.265}, "sites": [["Cu", "4a", 0, 0, 0], ["Cu", "16e", 0.626, 0.626, 0.626], ["Fe", "4c", 0.25, 0.25, 0.25], ["O", "16e", 0.3818, 0.3818, 0.3818], ["O", "16e", 0.864, 0.864, 0.864]], "relaxed_in": "r²SCAN+U (U = 3 eV on Cu and 2.5 eV on Fe)", "starting_structure": "a calculated one from the Alexandria database"}, "values": {"magnetic_order": "ferrimagnetic", "kind_of_order_is_decided_in_this_method": true, "net_moment_μB_per_formula_unit": 3.0, "magnetisation_T": 0.25, "site_moments_μB": {"Cu1": 0.51, "Cu2": 0.91, "Fe": -3.72, "O1": 0.16, "O2": 0.57}, "list_of_orders": [{"order": "the ground state's order (spins opposed in none of the Cu2–Cu2 pairs at 2.91 Å, none at 2.96 Å and all of the Cu2–Fe pairs at 3.44 Å)", "energy_meV_per_magnetic_atom": -81}, {"order": "spins opposed in none of the Cu2–Cu2 pairs at 2.91 Å, 2/3 at 2.96 Å and 2/3 of the Cu2–Fe pairs at 3.44 Å (0.9 μB on only 4/5 of the Cu)", "energy_meV_per_magnetic_atom": -47}, {"order": "spins opposed in half of the Cu2–Cu2 pairs at 2.91 Å, none at 2.96 Å and 3/4 of the Cu2–Fe pairs at 3.44 Å (0.9 μB on only 4/5 of the Cu)", "energy_meV_per_magnetic_atom": -32}, {"order": "parallel spins", "energy_meV_per_magnetic_atom": 0}]}, "ground_state": {"method": "r²SCAN+U", "program": "dft", "energy_above_hull_meV_per_atom": 84}, "notes_on_the_results": {"notes": ["By their coarse meshes of k-points, the list's energies can be several meV off.", "Spins are parallel out to 2.95 Å, and opposed in all of the Cu2–Fe pairs at 3.43 Å and in all of the Cu1–Fe pairs at 3.58 Å.", "This is the lowest state found from seven collinear starts. The list's distances and energies, per Cu or Fe atom, are from rougher runs with fewer k-points, on the structure relaxed from parallel spins. With the two compared states relaxed and with the full k-points, this state lies 86 meV per Cu or Fe atom below parallel spins. The list leaves out further states, from −19.4 up.", "The electrons with a U may settle in several states, and this is the lowest that a search found in this cell."]}}